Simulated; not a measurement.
{"formula": "NbTe2", "space_group": "P-3m1", "property": "Bader charges", "method": {"name": "r²SCAN+rVV10, with Bader's analysis of the density", "program": "our DFT code", "known_error": "In our tests on over 100 crystals, our DFT code's and VASP's mean charges of an element differed by 0.01 e in the median, and by about 0.3 e at most, in perchlorates, where our DFT code's match a calculation with all the electrons."}, "notes": ["A Bader charge is not an oxidation state: in a salt it's usually smaller, and in an alloy it also counts how the atoms share the space.", "Our own script averages the atoms' charges, and gives any maximum of the density on a bond between two like atoms of a non-metal or metalloid to those atoms.", "Electrons between the atoms, as in an electride, count as an atom's unless the density has a maximum there.", "The values leave out spin–orbit coupling.", "The remaining notes are on the crystal's structure and ground state.", "A real form can lie above another if it is made at high pressure or temperature. DFT can also misrank two forms, as r²SCAN puts rutile above anatase, and hcp Co above bcc."], "caution": "The crystal's structure or ground state is in some doubt; see the notes after the results.", "values": {"mean_charges_e": {"Nb": 1.22, "Te": -0.61}, "mean_basin_volumes_Å3": {"Nb": 15.5, "Te": 33.0}}, "structure": {"cell": {"a": 3.696, "c": 6.896}, "sites": [["Nb", "1a", 0, 0, 0], ["Te", "2d", "1/3", "2/3", 0.263]], "relaxed_in": "r²SCAN+rVV10", "starting_structure": "a calculated one from the Materials Project"}, "ground_state": {"method": "r²SCAN+rVV10", "program": "our DFT code", "energy_above_hull_meV_per_atom": 33, "magnetic_order": "antiferromagnetic", "kind_of_order_is_decided_in_this_method": false}, "notes_on_the_results": {"notes": ["The remaining notes are on the crystal's structure and ground state.", "The crystal lies 33 meV per atom above another structure of this formula, a measured one (COD 2310357) in space group C2/m.", "The magnetic order is undecided, since the lowest states are too close to rank with confidence. Only some starts reach its moments, and DFT often gives such a metal moments that the real one lacks, so this one's may not be real."]}, "run_times": {"this_property": ["Our DFT code, r²SCAN+rVV10 single point with Bader charges (6 atoms, 1,620 k-points, spin-polarised): 20 s on 16 vCPUs (AMD EPYC)."]}}